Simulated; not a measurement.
{"formula": "Ba3OsN3", "space_group": "P6_3/m", "property": "magnetic ground state among collinear orders", "method": {"name": "r²SCAN", "program": "dft", "known_error": "On insulators without a U in our tests, it told rightly whether a magnet has a net moment or is an antiferromagnet in 124 of 135, missed measured ordered moments by 0.4 μB on average, and gave an order to 9 of 22 that really have none. Its competing phases and elements may have used any of our builds. Put on one zero, their energies agreed within 0.13 meV per atom in nine of ten, but about one magnetic run in fifty ended in another state."}, "notes": ["The moments are spins alone, and a site's is that within a sphere whose radius is about 0.4 of its atom's shortest bond.", "The values with spin–orbit coupling rest on a further run, with no atom moved and the spins started along c. All the others leave it out.", "The magnetic orders were compared without spin–orbit coupling, which is strong on Os, and can change which is lowest."], "caution": "Some of these results are doubtful; see the notes after them.", "values": {"magnetic_order": "antiferromagnetic", "kind_of_order_is_decided_in_this_method": true, "net_moment_μB_per_formula_unit": 0.0, "site_moments_μB": {"Os": [0.5, -0.5], "N": [0.17, -0.17]}, "with_spin_orbit": {"sizes_of_spin_moments_μB": {"Os": 0.49, "N": 0.16}}, "without_it_on_the_same_k_points": {"sizes_of_spin_moments_μB": {"Os": 0.5, "N": 0.17}}, "list_of_orders": [{"order": "the ground state's order (spins opposed in all of the Os–Os pairs at 5.50 Å)", "energy_meV_per_magnetic_atom": -49}, {"order": "spins opposed in half of the Os–Os pairs at 5.50 Å", "energy_meV_per_magnetic_atom": -43}, {"order": "spins opposed in 1/3 of the Os–Os pairs at 5.50 Å", "energy_meV_per_magnetic_atom": -25}, {"order": "spins opposed in 2/3 of the Os–Os pairs at 5.50 Å", "energy_meV_per_magnetic_atom": -18.5}, {"order": "parallel spins", "energy_meV_per_magnetic_atom": 0}]}, "structure": {"cell": {"a": 8.165, "c": 5.636}, "sites": [["Ba", "6h", 0.3631, 0.1015, 0.25], ["Os", "2c", "1/3", "2/3", 0.25], ["N", "6h", 0.1161, 0.6832, 0.25]], "relaxed_in": "r²SCAN", "starting_structure": "a calculated one from the Materials Project"}, "ground_state": {"method": "r²SCAN", "program": "dft", "energy_above_hull_meV_per_atom": 0}, "notes_on_the_results": {"notes": ["By their coarse meshes of k-points, the list's energies can be several meV off.", "Spins are opposed in all of the Os–Os pairs at 5.49 Å and in none at 5.64 Å. The spins form alternating (001) layers, 2.8 Å apart.", "This is the lowest state found from six collinear starts. The list's distances and energies, per Os, are from rougher runs with fewer k-points, on the structure relaxed from parallel spins. With the two compared states relaxed and with the full k-points, this state lies 52 meV per Os below parallel spins. The list leaves out the state without moments, which lies at +211. In the list, the states at −18.5 and 0 are metals.", "Without a U, the gap in r²SCAN of a compound with moments on an open d shell can be several times too narrow."]}}